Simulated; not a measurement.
{"formula": "Rb2NpF7", "space_group": "C2/c", "property": "relaxed structure and formation energy", "method": {"name": "r²SCAN+U (U = 1 eV on Np)", "program": "dft", "known_error": "On 18 oxides and halides of Np and Pu in our tests, each left out of the fit of its elements' energies, it missed measured formation enthalpies by 0.04 eV per atom on average, but, partly against estimated enthalpies, it put some halides 0.05 to 0.27 too low."}, "notes": ["DFT took every step of the relaxation. No distortion of lower symmetry was looked for, except any that an order of spins or orbitals brings, so the crystal may be unstable against one.", "The values with spin–orbit coupling rest on a further run, with no atom moved and the spins started along c. All the others leave it out.", "The hull is built from a list of measured and predicted phases of these elements, in the same method. Most of those were relaxed by a learned potential and then loosely by DFT, which in a few left the potential's cell as it was.", "The energies of the metals with a U, and of O₂, F₂ and Cl₂, each have a shift that is fitted to measured formation enthalpies.", "In our tests on halides, partly against estimated enthalpies, the method favoured trivalent Np too much, by up to 0.25 eV per atom, which bears on the energy above the hull.", "A label such as F1 counts that element's sites, in the structure's order.", "The formation energy is relative to bcc Rb, Np's fitted energy and F₂'s fitted energy.", "Our list of phases has no other structure of this formula, so none was compared.", "The moments on neptunium are the spins alone, without the orbital moment, which opposes the spin and is usually as large or larger. The real moments on neptunium, and their order, may be quite different, or they may vanish.", "Neptunium has no stable isotope, so this crystal is radioactive.", "The formation energy isn't corrected for spin–orbit coupling.", "In our tests on NpO₂ and PuO₂, the gap in r²SCAN+U was 0.9 to 1.4 eV too narrow (against the measured gaps in McCleskey et al., J. Appl. Phys. 113, 013515, 2013).", "With spin–orbit coupling a gap in r²SCAN+U is usually too narrow, so it needn't be nearer the real one than the gap without.", "r²SCAN+U can choose the wrong magnetic order, or give one to a crystal that really has none."], "caution": "Some of these results are doubtful; see the notes after them.", "values": {"formation_energy_eV_per_atom": -3.419, "energy_above_hull_meV_per_atom": 0, "band_gap_eV": 1.58, "gap_is_direct": true, "least_direct_gap_eV": 1.58, "density_g_per_cm3": 5.53, "volume_Å3_per_atom": 16.24, "magnetic_order": "ferromagnetic", "kind_of_order_is_decided_in_this_method": false, "net_moment_μB_per_formula_unit": 2.0, "band_gap_with_spin_orbit_eV": 1.46, "dimensions_of_bonding": 3, "is_polar": false, "nearest_neighbours_Å": {"Np–F": 2.14, "Rb–F": 2.79}, "neighbours": {"Rb": "10 F at 2.79 to 3.31 Å [3 more F at 3.92 to 3.94 Å]", "Np": "9 F at 2.14 to 2.49 Å", "F1": "1 Np at 2.21 Å and 4 Rb (2 at 2.79 and 2 at 3.31 Å)", "F2": "2 Np at 2.25 and 2.49 Å (118° apart) and 2 Rb at 2.81 and 3.12 Å", "F3": "1 Np at 2.15 Å and 3 Rb (1 at 2.91, 1 at 2.98 and 1 at 3.03 Å)", "F4": "1 Np at 2.14 Å and 3 Rb (1 at 2.83, 1 at 2.87 and 1 at 2.92 Å)"}, "lowest_mixture_of_other_formulas": [{"formula": "Rb3NpF8", "space_group": "I4/mmm", "share_of_atoms": 0.6, "formation_energy_eV_per_atom": -3.351, "structure_is_from": "Alexandria"}, {"formula": "RbNpF6", "space_group": "R-3", "share_of_atoms": 0.4, "formation_energy_eV_per_atom": -3.477, "structure_is_from": "Alexandria"}], "energy_above_that_mixture_meV_per_atom": -18}, "structure": {"cell": {"a": 14.023, "b": 6.952, "c": 8.078, "beta": 124.4}, "sites": [["Rb", "8f", 0.1717, 0.01, 0.115], ["Np", "4e", 0, 0.4734, 0.25], ["F", "4e", 0, 0.1559, 0.25], ["F", "8f", 0.0743, 0.3732, 0.0808], ["F", "8f", 0.1104, 0.2905, 0.7904], ["F", "8f", 0.1702, 0.3804, 0.4807]], "relaxed_in": "r²SCAN+U (U = 1 eV on Np)", "before_relaxation": {"source": "a calculated one from the Alexandria database", "space_group": "C2/c", "cell": {"a": 14.187, "b": 7.063, "c": 8.41, "beta": 124.83}, "sites": [["Rb", "8f", 0.1721, 0.0124, 0.1106], ["Np", "4e", 0, 0.4622, 0.25], ["F", "4e", 0, 0.1485, 0.25], ["F", "8f", 0.074, 0.3707, 0.0923], ["F", "8f", 0.1095, 0.2992, 0.794], ["F", "8f", 0.1685, 0.3804, 0.4885]]}}, "notes_on_the_results": {"notes": ["The lowest orders that were compared lie within 1 meV per magnetic atom of each other, so in this method the crystal would order only below about 10 K, if at all, unless other pairs of spins couple more strongly.", "Through its 9 F, Np shares edges with 2 Np. That count leaves out Rb.", "The magnetic order is undecided, since the lowest states are too close to rank with confidence.", "Occupations of the f shells' natural orbitals, out of 1 for each spin, with U = 1 eV on Np: Np, majority 0.99 × 2, 0.18, 0.16, 0.13 × 2, 0.10 and minority 0.13 × 2, 0.11, 0.10, 0.09, 0.06, 0.04. These 5f orbitals are found without spin–orbit coupling, which would mix them, so the real states are combinations of them.", "The electrons with a U may settle in several states, and this is the lowest that a search found in this cell.", "The band gap is direct, at the zone-boundary point k = (1, 0, 0). Both edges of the gap belong to the majority spin. The conduction bands are as low at the zone-boundary point k = (0.5, 0.5, 0), to within 0.01 eV. Here k is in the reciprocal axes of the conventional cell."]}, "run_times": {"relaxation_and_ground_state": ["The learned potential PET-OMat, first guess at the structure, which DFT may not use (20 atoms): 14 s on 4 vCPUs (Intel Xeon).", "r²SCAN+U single point, 20 runs (20 atoms): from 24 s (24 k-points, light settings) to 4.4 min (24 k-points, spin-polarised) on 4 vCPUs (Intel Xeon), summing to 29 min.", "r²SCAN+U single point, 21 runs (spin-polarised): from 22 s to 2.8 min (both of those: 20 atoms, 135 k-points) on 16 vCPUs, summing to 19 min.", "r²SCAN+U search for the lowest filling of the orbitals, 4 runs (20 atoms, spin-polarised, light settings): from 29 s to 3.4 min (both of those: 2×2×2 k-mesh) on 4 vCPUs (Intel Xeon), summing to 5.3 min.", "r²SCAN+U relaxation, 4 runs (20 atoms, spin-polarised): from 58 s (30 k-points, 2 steps) to 7.7 min (24 k-points, 23 steps) on 16 vCPUs (Intel Xeon), summing to 12 min.", "r²SCAN+U single point with band energies, 3 runs (20 atoms, spin-polarised): from 25 s (24 k-points, bands at 14 k-points) to 90 s (128 k-points, bands at 75 k-points) on 16 vCPUs, summing to 2.8 min.", "r²SCAN+U+SOC single point with band energies, 2 runs (20 atoms, 24 k-points): 2.8 min (bands at 14 k-points) and 16 min (with a search for the band edges over many further k-points) on 16 vCPUs (Intel Xeon).", "Together these used 16 vCPU-hours."]}}